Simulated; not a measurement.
{"formula": "Mg14CuAl", "space_group": "P-6m2", "property": "plasma frequency and Fermi velocity", "method": {"name": "r²SCAN", "program": "The DFT code and BoltzTraP2 26.3.1", "known_error": "In our tests on 28 metals, its plasma frequencies missed the measured ones by 13% in the median and were mostly too high, most of all in the magnets Fe and FeSn, at 1.7 and 2.6 times the measured."}, "notes": ["BoltzTraP2 interpolated the bands from 2254 irreducible k-points. The sums over the Fermi surface are at 300 K, without spin–orbit coupling. The plasma frequency is Drude's, unscreened. All electrons are taken to have one mean free path λ, which isn't calculated. Correlations that make electrons heavier are left out."], "values": {"plasma_frequency_eV": 5.29, "rms_fermi_velocity_1e5_m_per_s": 8.12, "resistivity_times_mean_free_path_1e-16_ohm_m2": 15.3, "lowest_plasma_frequency_eV": 5.21, "highest_plasma_frequency_eV": 5.46, "resistivity_times_mean_free_path_along_best_axis_1e-16_ohm_m2": 14.9, "resistivity_times_mean_free_path_along_worst_axis_1e-16_ohm_m2": 15.5}, "structure": {"cell": {"a": 6.229, "c": 10}, "sites": [["Mg", "2g", 0, 0, 0.2517], ["Mg", "3j", 0.8348, 0.1652, 0], ["Mg", "3k", 0.8328, 0.1672, 0.5], ["Mg", "6n", 0.4957, 0.5043, 0.2447], ["Cu", "1c", "1/3", "2/3", 0], ["Al", "1d", "1/3", "2/3", 0.5]], "relaxed_in": "r²SCAN", "starting_structure": "a calculated one from the Alexandria database"}, "ground_state": {"method": "r²SCAN", "program": "dft", "energy_above_hull_meV_per_atom": 68, "magnetic_order": "none"}, "notes_on_the_results": {"notes": ["The plasma frequency is 5.21 eV in the ab plane and 5.46 along c, with a root mean square of 5.29. On their own k-mesh, these sums have 0.34 states per eV and atom at the Fermi level.", "The resistivity times λ is 15.5 × 10⁻¹⁶ Ω m² in the ab plane and 14.9 along c, with a harmonic mean of 15.3."]}, "run_times": {"this_property": ["r²SCAN single point with band energies, 12 runs (16 atoms, 196 k-points): from 14 s (bands at 30 k-points) to 1.9 min (bands at 1,127 k-points) on 16 vCPUs (Intel Xeon), summing to 12 min.", "BoltzTraP2, band interpolation and Boltzmann transport, 6 runs (16 atoms, 11 bands): from 6 s (30 irreducible k-points) to 52 s (2,254 irreducible k-points) on 4 vCPUs (AMD EPYC), summing to 1.7 min.", "Together these used 3.2 vCPU-hours."]}}